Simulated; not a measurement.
{"formula": "CaLaAuTe3", "space_group": "Cmcm", "property": "orbital make-up of the electronic states", "method": {"name": "r²SCAN+rVV10, with Löwdin's projections of the states", "program": "our DFT code", "known_error": "In our tests on 61 crystals, our DFT code and VASP agreed within 0.05 eV on a centre and 1 point on a share nine times in ten, but another choice of orbitals often changes a share by 10 to 60% of itself, and typically moves a centre by 0.1 eV, or by 0.3 for an early metal's d and 0.7 for a metal's p."}, "notes": ["Our DFT code projects the states on free atoms' orbitals, made orthogonal by Löwdin's method, and our own script averages over energy, so counts and shares are approximate.", "A shell's centre is the mean energy of the middle 80% of its filled states, over all its element's atoms, and its marks are the means around their 10% and 90% points. Its count includes its share of the bonds, so a formally empty shell has one too.", "Energies are from the valence-band top, and states are counted down to −12 eV, or −17 for La 5d, Te 5s and Te 5p. A shell may have gaps between its marks, so its centre is a mean and needn't be a level. Weight in a distant band can pull a mark far out, and the centre too.", "The shares of the highest filled and the lowest empty state are means over any states that are degenerate with them. Those within 0.3 eV can differ, since a flatter band nearby can outweigh that state.", "The rest of the states lies in shells that aren't named, such as most elements' outer s, or in no orbital, as between the atoms. Most metals' empty p shells aren't projected on, so their neighbours' counts and shares take in part of that weight.", "The empty d shell of Ca is projected on for the shares, and not for the counts.", "The d shells of Ca and La are wide enough to take in part of the neighbours' states, so their weight in the filled states can be too high.", "The f shell of La is empty in the free atom, so its count is mixed in from other states, and its weight in the filled states depends much on the projection.", "r²SCAN puts the empty f levels of La too low, so their share of the lowest empty states can be too high.", "These states are calculated without spin–orbit coupling, which would split Au 5d and Te 5p.", "The remaining notes are on the crystal's structure and ground state.", "Without spin–orbit coupling, a narrow gap in r²SCAN+rVV10 of a compound of Sb, Te, Hg or Tl can be too wide as well as too narrow.", "With spin–orbit coupling a gap in r²SCAN+rVV10 is usually too narrow, so it needn't be nearer the real one than the gap without."], "structure": {"cell": {"a": 4.347, "b": 14.543, "c": 11.682}, "sites": [["Ca", "4c", 0, 0.2339, 0.25], ["La", "4a", 0, 0, 0], ["Au", "4c", 0, 0.5282, 0.25], ["Te", "4c", 0, 0.9031, 0.25], ["Te", "8f", 0, 0.348, 0.571]], "relaxed_in": "r²SCAN+rVV10", "starting_structure": "a calculated one from the Open Quantum Materials Database"}, "values": {"filled_shells": {"La 5d": {"electrons_per_atom": 2.0, "centre_eV": null, "lower_mark_eV": null, "upper_mark_eV": -1.0}, "La 4f": {"electrons_per_atom": 0.2, "centre_eV": -1.4, "lower_mark_eV": -4.4, "upper_mark_eV": -0.4}, "Au 5d": {"electrons_per_atom": 9.8, "centre_eV": -4.14, "lower_mark_eV": -4.8, "upper_mark_eV": -1.9}, "Te 5s": {"electrons_per_atom": 1.8, "centre_eV": -10.96, "lower_mark_eV": -11.3, "upper_mark_eV": -8.6}, "Te 5p": {"electrons_per_atom": 4.7, "centre_eV": -2.41, "lower_mark_eV": -4.7, "upper_mark_eV": -0.8}}, "shares_within_0.3_eV_of_the_valence_band_top_percent": {"Te 5p": 71, "Au 5d": 14, "La 4f": 6, "La 5d": 4, "Ca 3d": 3, "the rest": 3}, "shares_within_0.3_eV_of_the_conduction_band_bottom_percent": {"La 5d": 63, "Ca 3d": 15, "Te 5p": 8, "La 4f": 3, "Au 5d": 2, "Te 5s": 1, "the rest": 8}, "shares_of_the_highest_filled_state_percent": {"Te 5p": 71, "Au 5d": 12, "La 4f": 10, "Ca 3d": 3, "the rest": 4}, "shares_of_the_lowest_empty_state_percent": {"La 5d": 60, "Ca 3d": 20, "Te 5p": 4, "Au 5d": 3, "La 4f": 1, "Te 5s": 1, "the rest": 11}}, "ground_state": {"method": "r²SCAN+rVV10", "program": "our DFT code", "energy_above_hull_meV_per_atom": 86, "magnetic_order": "none"}, "notes_on_the_results": {"notes": ["Part of La 5d lies far down, among the s bands, which pull its lower mark down to −9.2 eV, and can pull its centre too, which comes out at −2.94 eV, so neither is given as a value.", "The remaining notes are on the crystal's structure and ground state.", "The crystal's relaxation began in space group Pnma with 24 atoms in the primitive cell, and ended within 0.03 Å of the higher symmetry of space group Cmcm."]}, "run_times": {"this_property": ["Our DFT code, r²SCAN+rVV10 single point with density of states, 2 runs (12 atoms, 108 k-points, 845-point k-mesh for the density of states): 22 to 51 s each on 16 vCPUs.", "Of these, the runs added for the analysis of the shells (methods run: r²SCAN+rVV10) used 14 vCPU-minutes.", "Of these, the runs added for the analysis of the band edges (methods run: r²SCAN+rVV10) used 5.9 vCPU-minutes.", "A calculation may also rest on runs that weren't added for it."]}}